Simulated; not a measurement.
{"formula": "Pd2Pt4Bi", "space_group": "C2/m", "property": "orbital make-up of the electronic states", "method": {"name": "r²SCAN, with Löwdin's projections of the states", "program": "our DFT code", "known_error": "In our tests on 61 crystals, our DFT code and VASP agreed within 0.05 eV on a centre and 1 point on a share nine times in ten, but another choice of orbitals often changes a share by 10 to 60% of itself, and typically moves a centre by 0.1 eV, or by 0.3 for an early metal's d and 0.7 for a metal's p."}, "notes": ["Our DFT code projects the states on free atoms' orbitals, made orthogonal by Löwdin's method, and our own script averages over energy, so counts and shares are approximate.", "A shell's centre is the mean energy of the middle 80% of its filled states, over all its element's atoms, and its marks are the means around their 10% and 90% points. Its count includes its share of the bonds, so a formally empty shell has one too.", "Energies are from the Fermi level, and states are counted down to −12 eV, or −17 for Bi 6s and Bi 6p. A shell may have gaps between its marks, so its centre is a mean and needn't be a level. Weight in a distant band can pull a mark far out, and the centre too.", "Densities of states are of both spins, and are converged to about 5%, except beside narrow peaks and in dips. Those at the Fermi level are averaged over about 0.1 eV, so beside a steep edge they take in its tail.", "The rest of the states lies in shells that aren't named, such as most elements' outer s, or in no orbital, as between the atoms. Most metals' empty p shells aren't projected on, so their neighbours' counts and shares take in part of that weight.", "These states are calculated without spin–orbit coupling, which would split Bi 6p and Pt 5d."], "values": {"filled_shells": {"Pd 4d": {"electrons_per_atom": 9.3, "centre_eV": -2.84, "lower_mark_eV": -5.0, "upper_mark_eV": -0.9}, "Pt 5d": {"electrons_per_atom": 9.0, "centre_eV": -3.02, "lower_mark_eV": -5.5, "upper_mark_eV": -0.6}, "Bi 6s": {"electrons_per_atom": 1.7, "centre_eV": -11.54, "lower_mark_eV": -12.7, "upper_mark_eV": -3.0}, "Bi 6p": {"electrons_per_atom": 3.0, "centre_eV": -4.75, "lower_mark_eV": -6.8, "upper_mark_eV": -1.5}}, "states_at_the_fermi_level_per_eV_per_atom": 0.83, "mean_states_per_eV_per_atom_in_ranges_from_the_fermi_level": {"−1.5 to 0 eV": 1.26, "−0.3 to 0 eV": 0.8, "0 to 0.3 eV": 0.79, "0 to 1.5 eV": 0.44}, "shares_at_the_fermi_level_percent": {"Pt 5d": 62, "Pd 4d": 18, "Bi 6p": 6, "Bi 6s": 3, "the rest": 10}, "states_at_the_fermi_level_per_eV_per_atom_of_its_element": {"Pd 4d": 0.52, "Pt 5d": 0.9, "Bi 6s": 0.2, "Bi 6p": 0.35}}, "structure": {"cell": {"a": 8.6, "b": 4.108, "c": 6.63, "beta": 100.71}, "sites": [["Pd", "4i", 0.2877, 0, 0.8572], ["Pt", "4i", 0.1444, 0, 0.4365], ["Pt", "4i", 0.4273, 0, 0.301], ["Bi", "2a", 0, 0, 0]], "relaxed_in": "r²SCAN", "starting_structure": "a calculated one from the Alexandria database"}, "ground_state": {"method": "r²SCAN", "program": "our DFT code", "energy_above_hull_meV_per_atom": 47, "magnetic_order": "none"}, "notes_on_the_results": {"notes": ["Within 1.5 eV of the Fermi level the density of states, per eV and atom and averaged over about 0.1 eV, is highest (1.75) at −0.65 eV. Within 1.5 eV of the Fermi level it is lowest (0.33) at +1.25 eV."]}, "run_times": {"this_property": ["Our DFT code, r²SCAN single point with density of states (7 atoms, 600 k-points, 3,240-point k-mesh for the density of states): 34 s on 16 vCPUs (AMD EPYC)."]}}